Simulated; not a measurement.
{"formula": "C11H10AuCl4N", "space_group": "P-1", "property": "Mössbauer parameters", "of": {"nucleus": "197Au"}, "method": {"name": "r²SCAN+rVV10", "program": "dft", "known_error": "Those of linear gold(I) were 11 to 38% too small, and those of square-planar gold(III) up to 1.9 mm/s off, most of all where the measured one is near zero."}, "notes": ["Spin–orbit coupling is left out, which can move the gradients at and beside Au. In our tests it moved some heavy elements' by next to nothing, and Bi's in Bi₂Se₃ by over half.", "Where the asymmetry is near 1, the signs and Vzz's axis say little."], "caution": "The crystal's structure or ground state is in some doubt; see the notes after the results.", "values": {"sites": {"Au": {"isomer_shift_mm_per_s": null, "quadrupole_splitting_mm_per_s": 0.35, "Vzz_1e21_V_per_m2": 2.87, "asymmetry": 0.94, "Vzz_axis": "at 87° to its shortest bond (to Cl)"}}}, "structure": {"cell": {"a": 7.745, "b": 8.363, "c": 10.688, "alpha": 91.29, "beta": 107.41, "gamma": 98.28}, "sites": [["N", "2i", 0.151, 0.2852, 0.1403], ["H", "2i", 0.0544, 0.3532, 0.5642], ["H", "2i", 0.0677, 0.1235, 0.4186], ["H", "2i", 0.1289, 0.7423, 0.9515], ["H", "2i", 0.1466, 0.4674, 0.8567], ["H", "2i", 0.1375, 0.6972, 0.2852], ["H", "2i", 0.157, 0.1752, 0.0997], ["H", "2i", 0.3382, 0.5155, 0.7066], ["H", "2i", 0.3479, 0.7672, 0.456], ["H", "2i", 0.3698, 0.0669, 0.409], ["H", "2i", 0.4271, 0.3086, 0.2341], ["Au", "2i", 0.3801, 0.0708, 0.8369], ["C", "2i", 0.0115, 0.6631, 0.8871], ["C", "2i", 0.0176, 0.5133, 0.8335], ["C", "2i", 0.1429, 0.5777, 0.247], ["C", "2i", 0.186, 0.326, 0.561], ["C", "2i", 0.193, 0.1969, 0.4792], ["C", "2i", 0.3083, 0.3684, 0.2192], ["C", "2i", 0.3109, 0.5199, 0.2766], ["C", "2i", 0.3465, 0.4189, 0.6404], ["C", "2i", 0.3622, 0.1645, 0.4746], ["C", "2i", 0.4774, 0.7415, 0.4478], ["C", "2i", 0.4823, 0.6143, 0.3623], ["Cl", "2i", 0.0837, 0.0859, 0.8314], ["Cl", "2i", 0.2816, 0.8369, 0.7012], ["Cl", "2i", 0.3225, 0.943, 0.1549], ["Cl", "2i", 0.4804, 0.3077, 0.9687]], "relaxed_in": "r²SCAN+rVV10", "starting_structure": "a measured one from the Crystallography Open Database"}, "ground_state": {"method": "r²SCAN+rVV10", "program": "dft", "energy_above_hull_meV_per_atom": 164, "magnetic_order": "none"}, "notes_on_the_results": {"notes": ["The parameters are for atoms at rest. Velocities are for the γ ray of 77.3 keV. The splitting has the sign of eQVzz, for the ground level's tabulated quadrupole moment Q of +547 mb (Stone, IAEA, INDC(NDS)-0833, 2021).", "At Au the isomer shift comes out as +0.64 mm/s.", "By Löwdin's projections in the DFT code, Au's d orbitals hold 9.23 electrons, and dxy + dx²−y² − (dxz + dyz)/2 − dz² is −0.60, with z along the axis of Vzz. These counts move charge from anions to cations, so they compare only between sites with like neighbours, and to about 0.03 electron. A positive imbalance makes Vzz more positive, but uneven p orbitals, which aren't counted, often outweigh it.", "The isomer shift is against a source in Pt, from the density at the nucleus by a straight line that is fitted to the measured shifts of 12 sites. It misses those by nearly a fifth of their range, so the shift isn't given as a value.", "The remaining notes are on the crystal's structure and ground state.", "Its volume ends 6% smaller than in the measured structure from which it began. The calculation leaves out thermal and zero-point expansion.", "In our tests on crystals of molecules, so narrow a gap in r²SCAN+rVV10 was typically 25 to 40% narrower than HSE06's."]}, "run_times": {"this_property": ["r²SCAN+rVV10 single point with electric field gradients (54 atoms, 72 k-points): 42 s on 4 vCPUs (Intel Xeon).", "r²SCAN+rVV10 single point (54 atoms, 72 k-points): 36 s on 16 vCPUs (AMD EPYC).", "Together these used 12 vCPU-minutes."]}}